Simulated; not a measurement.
{"property": "core-level binding energies and their shifts (XPS)", "surface": "Si(100)-(2×1), with one F on each dimer atom", "species": "AlEt3 (triethylaluminium), adsorbed whole. Its Al is bonded to 1 F of the surface.", "structure_from": "r²SCAN+rVV10 in our DFT code relaxed it, after a search with a learned potential. It's the lowest structure found in which the adsorbate stays whole, but the search also met a lower product of a reaction. In that functional it lies at -0.75 eV from the clean slab and the free adsorbate.", "series": ["Core levels after adsorption of compounds of Al on Si(100)-(2×1), with one F on each dimer atom, changing the ligands", "Core levels after adsorption of AlEt3 on Si(100), changing how the surface is ended"], "slab": "The slab was cut from the bulk crystal, with 7 atomic layers and an H-capped back. The lowest 2 layers and their H are held. Here its cell has 56 Si, 31 H, 8 F, Al and 6 C in all, on 1.18 nm², which makes 0.85 of the added species per nm².", "definition": "A binding energy is the energy that takes one electron out of that atom's core shell, with the other electrons relaxed and the nuclei held, as in the main line of an X-ray photoelectron spectrum (XPS). It counts from the clean face's vacuum level, with the substrate's own lines held where they are on the clean face, as spectra are aligned in practice. A measured spectrum counts from the sample's Fermi level, and so lies several eV lower, so it's the distances between the lines here, the substrate's included, that compare with one. A shift is this line less the other, so that a positive one is a higher binding energy. Its initial-state part is the change in the depth of the shell's Kohn–Sham level without a hole, and its final-state part is the rest, which is negative where the hole is better screened. Satellites, multiplets and vibrations are left out.", "method": "Plane-wave PAW DFT in VASP 6.6.1, in r²SCAN, HSE06 and PBEsol, all on that one structure, with a cutoff of 450 eV, real-space projectors, Gaussian smearing of 0.05 eV, a shifted 2×2 mesh, and the Coulomb kernel cut off across the vacuum. The PAW files are Si_GW, H, F, Al_GW and C. Each energy is the difference of two self-consistent total energies, with and without the hole (ΔSCF). The hole is spherical and has no spin, and the rest of the core is frozen. The runs have no spin. The electron leaves the slab. Our own classical correction turns the thin slab, with a hole in every cell, into a thick solid with one hole. It treats the hole as a charge in a layered dielectric (after Komsa and Pasquarello, Phys. Rev. Lett. 110, 095505, 2013), whose permittivity is the slab's own answer to a field in r²SCAN. With a hole the bands' fillings are held, with few or no empty bands, so VASP's warnings of too few bands and of their order are expected. The energy is minimised until a step gains under 3 meV, or for at most 16 steps (twice, if those still gain over 30), in PBEsol from the ground state's orbitals, and then in each other functional from the last one's. That aims at the state which grows out of the ground state, though where the hole pulls an empty level down, electrons can drift into it. HSE06 took one point of that mesh, plus r²SCAN's change from there to the whole mesh. Charges are Bader's, from critic2, and count the hole's own. They're only a rough guide to a shift, since a hole makes its atom's basin swell, and the border between two atoms of one element moves easily. So a species' gain of Bader electrons overstates what the hole draws from the slab, most of all where its atom is bonded to the surface. A bond here is a distance within about 0.4 Å of the sum of two covalent radii.", "scale": "The calculation gives only differences, so each functional is made to match one measured line of each element, which no shift depends on: Al 2p3/2 at 72.7 eV from the Fermi level in aluminium (as given by Preobrajenski et al., 2021), with HSE06 made to match r²SCAN on AlCl3 gas instead; C 1s at 290.84 eV in CH4 gas (as given by Wang and Chong, 2025); F 1s at 694.31 eV in HF gas (as given by Beach, 1985); Si 2p3/2 at 107.1 eV in SiH4 gas (our estimate from the 107.3 eV that Ozaki et al., 2016 give for Si 2p, which we take for the doublet's centre). ", "known_errors": "Our lab check was on bare and ended faces of Si, Ge, diamond and SiC, small organic molecules on Si and Ge, and bare III–V faces. r²SCAN missed 31 measured shifts between two lines of one element in one sample by 0.12 eV on average, or 25% of their mean size (HSE06 by 0.12 eV and PBEsol by 0.14 eV), and by 0.6 at most, and had the right sign in 24 of the 25 of 0.2 eV or more. It missed 6 distances between lines of unlike elements by 0.17 eV on average, or 0.06% (HSE06 by 0.16 eV and PBEsol by 0.24 eV), and by 0.3 at most. In a change of those from one species or surface to another it missed by 0.23 eV, or 25% of the changes' mean size. That met our own marks. It had no case like this one, with such a species on this sort of substrate, so these values' errors may be larger. The scale of Al is set in a metallic crystal, and carries over to other materials less well. On such scales r²SCAN's binding energies of gases were off from measurements by -0.1 to +0.1 eV for Sn, -1.2 to -0.3 eV for Ti, -1.1 to -0.3 eV for Cr, +0.3 to +0.4 eV for Fe and +0.2 to +0.9 eV for Co (at most 0.3%), and no other element was tested. A distance between such a line and another element's has that error too, and shifts between like compounds should be surer. On the molecules by which we chose the PAW files, r²SCAN's shifts differed on average from those of all-electron PySCF, whose whole core relaxes, by 0.15 eV for Al (6%; 6 molecules; 0.09 eV in the final-state part alone), 0.05 eV for C (1%; 10 molecules; 0.03 eV in the final-state part alone), 0.03 eV for F (3%; 8 molecules; 0.01 eV in the final-state part alone) and 0.18 eV for Si (7%; 6 molecules; 0.11 eV in the final-state part alone). In tests on a few insulators and semiconductors, a line moved by 0.03 eV on average and 0.16 at most with the holes twice as far apart, at the same coverage (21 holes, in PBEsol); by 0.03 eV on average and 0.10 at most with a thicker slab (9 holes, in PBEsol); by 0.01 eV on average and 0.08 at most with a finer k-mesh (15 holes, in PBEsol); by 0.03 eV on average and 0.13 at most with a cutoff of 600 eV and exact projectors (9 holes, in r²SCAN). No shift of a surface species from a free molecule was checked against measurements, and such a one also has the error of the face's vacuum level. The lines are for this coverage, and include the field of the species in the other cells. In three PBEsol tests outside metals, a quarter of the coverage moved a line by 0.14 to 0.37 eV, or 14 to 27% of the species' change to the vacuum level. A line also depends on its structure: bonds 0.02 Å shorter moved one molecule's Hf 4f by 0.22 eV.", "substrate": {"about": "Its own lines are of a hole on one atom near the clean slab's middle, which is only 6 Å under its outermost atoms, moved by their initial-state shifts to the mean of that element's atoms there.", "binding_energy_eV": {"Si 2p3/2": {"r²SCAN": 105.54, "HSE06": 105.72, "PBEsol": 105.63}}, "standard_deviation_of_those_atoms'_levels_in_r²SCAN_eV": {"Si": 0.11}, "electronic_permittivity_in_the_slab's_middle_in_r²SCAN": 11.1, "change_of_the_vacuum_level_from_the_clean_face's_in_r²SCAN_eV": -0.06}, "lines": [{"line": "Al 2p3/2", "atom": "Al1", "which_is": "Al in AlEt3, bonded to 3 C, and to F of the surface", "atoms_like_it_with_itself": 1, "bond_lengths_ang": {"C": [1.96, 1.97, 1.99], "surface F": [2.12]}, "height_over_the_clean_face's_outermost_heavy_atom_ang": 2.0, "binding_energy_eV": {"r²SCAN": 77.78, "HSE06": 77.72, "PBEsol": 77.71}, "shifts": [{"from": "free AlEt3's Al bonded to 3 C", "eV": {"r²SCAN": -1.13, "HSE06": -1.16, "PBEsol": -1.16}, "initial-state_part_in_r²SCAN_eV": 0.08, "final-state_part_in_r²SCAN_eV": -1.21}], "in_r²SCAN": {"bader_charge_without_and_with_the_hole_e": [2.28, 2.31], "species'_gain_of_bader_electrons_with_the_hole": 0.11, "correction_for_the_hole's_images_already_included_eV": 3.2}}, {"line": "C 1s", "atom": "C2", "which_is": "C in AlEt3, bonded to 2 H, C and Al", "atoms_like_it_with_itself": 3, "bond_lengths_ang": {"H": [1.1, 1.1], "C": [1.53], "Al": [1.97]}, "height_over_the_clean_face's_outermost_heavy_atom_ang": 2.5, "binding_energy_eV": {"r²SCAN": 288.27, "HSE06": 288.3, "PBEsol": 288.39}, "shifts": [{"from": "free AlEt3's C bonded to 2 H, C and Al", "eV": {"r²SCAN": -1.09, "HSE06": -1.1, "PBEsol": -1.09}, "initial-state_part_in_r²SCAN_eV": -0.01, "final-state_part_in_r²SCAN_eV": -1.08}], "in_r²SCAN": {"bader_charge_without_and_with_the_hole_e": [-0.65, -1.33], "species'_gain_of_bader_electrons_with_the_hole": 0.08, "range_of_the_like_atoms'_initial-state_shifts_from_this_one_eV": [-0.06, 0.34], "correction_for_the_hole's_images_already_included_eV": 3.29}}, {"line": "C 1s", "atom": "C3", "which_is": "C in AlEt3, bonded to 3 H and C", "atoms_like_it_with_itself": 3, "bond_lengths_ang": {"H": [1.09, 1.09, 1.09], "C": [1.54]}, "height_over_the_clean_face's_outermost_heavy_atom_ang": 2.5, "binding_energy_eV": {"r²SCAN": 289.38, "HSE06": 289.37, "PBEsol": 289.39}, "shifts": [{"from": "free AlEt3's C bonded to 3 H and C", "eV": {"r²SCAN": -0.97, "HSE06": -0.98, "PBEsol": -0.98}, "initial-state_part_in_r²SCAN_eV": 0.2, "final-state_part_in_r²SCAN_eV": -1.17}], "in_r²SCAN": {"bader_charge_without_and_with_the_hole_e": [-0.03, -1.1], "species'_gain_of_bader_electrons_with_the_hole": 0.08, "range_of_the_like_atoms'_initial-state_shifts_from_this_one_eV": [-0.02, 0.21], "correction_for_the_hole's_images_already_included_eV": 3.3}}, {"line": "F 1s", "atom": "F4", "which_is": "surface F bonded to Si, and to Al of the species", "atoms_like_it_with_itself": 1, "bond_lengths_ang": {"Si": [1.65], "species Al": [2.12]}, "height_over_the_clean_face's_outermost_heavy_atom_ang": 0.0, "binding_energy_eV": {"r²SCAN": 692.44, "HSE06": 692.36, "PBEsol": 692.3}, "in_r²SCAN": {"bader_charge_without_and_with_the_hole_e": [-0.91, -0.12], "correction_for_the_hole's_images_already_included_eV": 2.79}}], "agreement_of_the_functionals": {"shifts_whose_sign_they_agree_on": 3, "shifts_whose_sign_they_disagree_on": 0, "their_mean_span": "0.02 eV, or 2% of the shifts' mean size"}, "clean_face's_top_atoms'_binding_energies_in_r²SCAN_eV": ["F bonded to Si, 0.0 Å deep: 691.65"], "structure": {"about": "In Å, with z along the outward normal. The atoms with lines are numbered, and the rest of the species and the slab's nearest atoms follow.", "cell_ang": [[10.872, 0.0, 0.0], [0.0, 10.872, 0.0], [0.0, 0.0, 25.0]], "atoms": ["Al1 0.00 0.00 0.00", "C2 1.67 0.91 0.51", "C3 -0.95 -2.75 0.53", "F4 0.13 0.54 -2.05", "C -2.88 0.56 -0.55", "C -1.69 0.94 0.34", "H -3.75 1.21 -0.38", "H -2.64 0.65 -1.62", "H -3.20 -0.47 -0.39", "H -1.98 0.80 1.39", "H -1.49 2.01 0.24", "C 2.91 0.48 -0.27", "H 2.75 0.54 -1.36", "H 3.79 1.11 -0.06", "H 3.19 -0.55 -0.06", "H 1.86 0.77 1.58", "H 1.51 1.99 0.39", "C 0.00 -1.95 -0.38", "H -0.61 -2.70 1.57", "H -1.97 -2.37 0.51", "H -0.98 -3.81 0.27", "H -0.31 -2.10 -1.43", "H 1.01 -2.37 -0.31", "Si 0.54 -0.02 -3.54", "F 2.74 -2.20 -2.07", "F 5.37 0.51 -2.06", "F -2.75 -2.40 -2.03", "F -0.10 -4.92 -2.02", "F 2.82 3.15 -2.03", "F -2.81 3.39 -2.01", "Si -2.23 -2.75 -3.50", "Si 3.24 2.71 -3.51", "Si 4.94 0.98 -3.52", "Si -0.50 -4.45 -3.50", "Si 2.25 -1.74 -3.52", "Si 1.44 1.80 -4.74", "Si -1.30 -0.93 -4.68"]}, "run_times": ["the ground state of a slab in VASP, in PBEsol and then r²SCAN, with its answer to a field (102 atoms): 668 s on 16 vCPUs (Intel Xeon).", "the ground state of a slab in VASP, in PBEsol and then r²SCAN and then HSE06 (102 atoms): 726 s on 16 vCPUs (Intel Xeon).", "a core hole of a slab in VASP, in PBEsol and then r²SCAN, 4 runs (102 atoms): 286 to 531 s each on 16 vCPUs (AMD EPYC, Intel Xeon).", "a core hole of a slab in VASP, in PBEsol and then r²SCAN and then HSE06, 4 runs (102 atoms): 525 to 696 s each on 16 vCPUs (AMD EPYC, Intel Xeon)."]}